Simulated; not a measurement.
{"formula": "La2ZnTi2O8", "space_group": "P-4m2", "property": "Bader charges", "method": {"name": "r²SCAN, with Bader's analysis of the density", "program": "our DFT code", "known_error": "In our tests on over 100 crystals, our DFT code's and VASP's mean charges of an element differed by 0.01 e in the median, and by about 0.3 e at most, in perchlorates, where our DFT code's match a calculation with all the electrons."}, "notes": ["Sites are numbered by element in the order of the structure's list, and are given only where an element's atoms differ by 0.05 e or more.", "A Bader charge is not an oxidation state: in a salt it's usually smaller, and in an alloy it also counts how the atoms share the space.", "Our own script averages the atoms' charges, and gives any maximum of the density on a bond between two like atoms of a non-metal or metalloid to those atoms.", "The remaining notes are on the crystal's structure and ground state.", "The gap in r²SCAN is typically 20 to 30% too narrow, by our tests."], "values": {"mean_charges_e": {"La": 2.13, "Zn": 1.37, "Ti": 2.31, "O": -1.28}, "charges_of_unlike_sites_e": {"O1": -1.27, "O2": -1.27, "O3": -1.41, "O4": -1.18}, "mean_basin_volumes_Å3": {"La": 17.2, "Zn": 11.8, "Ti": 7.3, "O": 14.0}}, "structure": {"cell": {"a": 3.69, "c": 12.695}, "sites": [["La", "2g", 0, 0.5, 0.3844], ["Zn", "1a", 0, 0, 0], ["Ti", "2g", 0, 0.5, 0.7942], ["O", "2e", 0, 0, 0.2454], ["O", "2f", 0.5, 0.5, 0.2502], ["O", "2g", 0, 0.5, 0.5741], ["O", "2g", 0, 0.5, 0.9353]], "relaxed_in": "r²SCAN", "starting_structure": "a calculated one from the Materials Project"}, "ground_state": {"method": "r²SCAN", "program": "our DFT code", "energy_above_hull_meV_per_atom": 90, "magnetic_order": "none"}, "run_times": {"this_property": ["Our DFT code, r²SCAN single point with Bader charges (13 atoms, 196 k-points): 18 s on 4 vCPUs (AMD EPYC)."]}}